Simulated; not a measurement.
{"formula": "BePo", "space_group": "F-43m", "property": "refractive index and optical absorption", "method": {"name": "r²SCAN with spin–orbit coupling, by independent particles, with the shift that would give HSE06's gap without the coupling, and without excitons, local fields or phonons", "program": "dft", "known_error": "In our tests it missed 15 measured gaps of compounds of Tl, Pb or Bi by 0.4 eV on average, mostly too low, and eight refractive indices were 4% too high."}, "notes": ["Each transition is smeared by 0.1 eV, which limits how well an onset is placed.", "The remaining notes are on the crystal's structure and ground state.", "Nearly all the compounds of Po from which the hull is built are copies of like elements' compounds, so a missing competing phase is likelier than usual.", "Without spin–orbit coupling, the gap in r²SCAN of a compound of Pb, Bi or Po can be far wider than the real one, as it is in PbTe and Bi₂Te₃.", "With spin–orbit coupling a gap in r²SCAN is usually too narrow, so it needn't be nearer the real one than the gap without."], "caution": "Some of these results are doubtful; see the notes after them.", "structure": {"cell": {"a": 5.87}, "sites": [["Be", "4a", 0, 0, 0], ["Po", "4c", 0.25, 0.25, 0.25]], "relaxed_in": "r²SCAN", "starting_structure": "a calculated one from the Materials Cloud three-dimensional crystals database, as copied in the data set Massive Atomic Diversity"}, "values": {"refractive_index_at_long_wavelengths": 2.92, "electronic_permittivity": 8.55, "refractive_index_at_589_nm": 3.33, "abbe_number": null, "onset_of_direct_absorption_at_1_per_μm_eV": 1.78, "onset_above_band_gap_eV": 0.33, "onset_of_direct_absorption_at_10_per_μm_eV": 2.78, "direct_absorption_at_589_nm_per_μm": 2.6, "efficiency_of_an_ideal_solar_cell_0.5_μm_thick_by_direct_absorption_percent": 20.9}, "ground_state": {"method": "r²SCAN", "program": "dft", "energy_above_hull_meV_per_atom": 0, "magnetic_order": "none"}, "notes_on_the_results": {"notes": ["Every transition is moved up by 0.24 eV, which without the coupling would make the least direct gap 2.45 eV, as in HSE06. The coupling narrows r²SCAN's least direct gap by 0.76 eV, to 1.45 eV, which the shift makes 1.69 eV. It narrows r²SCAN's band gap by 0.78 eV, and the same change turns the 2.24 eV in HSE06 into 1.45 eV.", "Up to 9 eV, the mean ε₂, smoothed, has a peak of 21 at 5.1 eV.", "Light of 589 nm lies above the direct gap, so the index there is the real part of a complex one, which we haven't tested and which can change fast with the wavelength. The index rises by 0.2671 from 656 to 486 nm, for an Abbe number of 8.7, which doesn't count, since the crystal absorbs at or near those wavelengths.", "Sunlight (AM1.5G) offers 30.7 mA/cm² above the band gap of 1.45 eV, of which a film 500 nm thick on a mirror, with no reflection at its front, absorbs 19.8 by direct transitions. With only the radiative loss of a perfect absorber with that gap, a film's efficiency would be 20.9%.", "Without the coupling, by the same functional and shift, absorption would reach 1 per μm at 2.51 eV, which is 0.27 eV above its band gap of 2.24 eV; the index at 589 nm would be 3.14; a film's efficiency would be 10.6%."]}, "run_times": {"this_property": ["r²SCAN single point (2 atoms, 6×6×6 k-mesh): 1 s on 4 vCPUs (Intel Xeon 6975P-C).", "HSE06 single point with band energies (2 atoms, 6×6×6 k-mesh, bands at 2 k-points): 14 s on 16 vCPUs (Intel Xeon).", "r²SCAN+SOC single point with band energies (2 atoms, 6×6×6 k-mesh, with a search for the band edges over many further k-points): 15 s on 4 vCPUs (AMD EPYC).", "r²SCAN+SOC single point with independent-particle optics (2 atoms, 7×7×7 k-mesh, 42×42×42 k-mesh for the optics, 22 empty bands): 2.5 min on 16 vCPUs (AMD EPYC).", "r²SCAN single point with independent-particle optics, 2 runs (2 atoms, 7×7×7 k-mesh, 11 empty bands): 5 s and 2.0 min (42×42×42 k-mesh for the optics) on 4 vCPUs (AMD EPYC).", "Together these used 53 vCPU-minutes."]}}